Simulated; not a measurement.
{"formula": "AgAlO2", "space_group": "Pna2_1", "property": "point defect", "of": {"defect": "interstitial O"}, "method": {"name": "HSE06 supercell at one k-point, with the atoms held where r²SCAN left them after a search in PBEsol, and corrected for its size", "program": "VASP 6.6.1, with our DFT code for the band gap and the permittivities, and pydefect 0.10.1 for the correction", "known_error": "This sort of defect wasn't checked systematically, but donors' levels deeper than 0.1 eV were 0.3 eV from measured ones on average, and anion vacancies' 0.5 eV."}, "notes": ["Charges from +2 to −2 were calculated, in a supercell of 64 atoms whose images lie 10.3 Å apart. There, at one mean-value k-point, away from Γ, VASP relaxed 17 defect structures with PBEsol, and then, with r²SCAN, the best at each charge that the defect held. A relaxation stops, often at its first step in the second functional, once it is predicted to gain under 4 meV more in the first or 8 meV in the second, and that gain is counted. One that runs out of steps may have up to 50 meV left. The size correction (after Kumagai and Oba) uses a static permittivity of 7.6 to 9.8 by axis.", "Each charge's spin was chosen in PBEsol, at a k-point that splits degenerate levels, so a higher one may be the true one. Only its likeliest places were calculated, so a lower one may have been missed. Only the nearest neighbours are listed, so longer bonds may be left out.", "The remaining notes are on the crystal's structure and ground state.", "A real form can lie above another if it is made at high pressure or temperature. DFT can also misrank two forms, as r²SCAN puts rutile above anatase, and hcp Co above bcc.", "r²SCAN puts Cu's and Ag's filled d levels too high, so such a compound's gap is typically 0.8 to 1.5 eV too narrow, and can close."], "caution": "Some of these results are doubtful; see the notes after them.", "structure": {"cell": {"a": 5.395, "b": 6.97, "c": 5.417}, "sites": [["Ag", "4a", 0.053, 0.135, 0], ["Al", "4a", 0.0643, 0.6245, -0.0002], ["O", "4a", 0.0313, 0.5682, 0.3145], ["O", "4a", 0.1217, 0.1735, 0.4355]], "relaxed_in": "r²SCAN", "starting_structure": "a measured one from the Crystallography Open Database"}, "values": {"host_band_gap_eV": 2.39, "stable_charges": null, "transition_levels": [{"charges": "+1/-1", "above_valence_band_eV": null, "below_conduction_band_eV": null}, {"charges": "-1/-2", "above_valence_band_eV": 2.13, "below_conduction_band_eV": 0.26}]}, "ground_state": {"method": "r²SCAN", "program": "our DFT code", "energy_above_hull_meV_per_atom": 83, "magnetic_order": "none"}, "notes_on_the_results": {"notes": ["VASP then ran HSE06 on five of the defect's structures and on the perfect cell, with the atoms held. Those are the states that were stable in r²SCAN or might become so, and the hybrid hasn't tested any other charge. The valence-band top is the perfect cell's highest level, moved by r²SCAN's step from its k-point to the true top, and the gap of 2.4 eV is HSE06's by our DFT code.", "At a charge of 0 it was run only without spin, between two states that have spin. So a lower state there may have been missed, and the level that skips it isn't settled.", "As the Fermi level rises through the gap, the defect's charge seems to go from +1 to −1, then −2. (+1/−1) isn't settled, and came out 1.22 eV above the valence-band top and 1.16 eV below the conduction-band bottom. It takes more than one electron at once (negative U), and there the charge 0 lies 0.14 eV higher. (−1/−2) lies 2.13 eV above the valence-band top and 0.26 eV below the conduction-band bottom.", "Counting from the valence-band top, the study from r²SCAN's energies, in the same gap, has (+1/0) at 0.90 eV; (0/−1) at 1.43 eV; (−1/−2) at 2.33 eV.", "At a charge of −2, it has 2 Al at 1.89 Å and 2 Ag at 2.10 to 2.36 Å, and one O atom has moved 0.8 Å away from it. At a charge of −1, with one unpaired electron and 71% of the atoms' spin on one O and one Ag, it has 2 Al at 1.94 to 2.01 Å and 2 Ag at 2.10 to 2.14 Å, and one O atom has moved 0.8 Å away from it. At a charge of +1, with one unpaired electron and 75% of the atoms' spin on one O and two Ag, it has 1 O at 1.48 Å.", "At a charge of +1, HSE06 leaves a force of 1.8 eV/Å, net of any in the perfect cell, on an atom, so that state might gain up to some tenths of an eV by relaxing.", "That near the conduction-band bottom, and at so high a charge, (−1/−2) may not lie in the gap at all, given the error of the correction for the cell's size. Not every starting structure settled in the search for a distortion that traps a hole at a charge of −2, so a lower state at a charge of −1 may have been missed.", "The remaining notes are on the crystal's structure and ground state.", "The crystal lies 83 meV per atom above another structure of this formula, a measured one (COD 1509232) in space group P6_3/mmc."]}, "run_times": {"this_property": ["Our DFT code, r²SCAN single point (16 atoms, 54 k-points): 9 s on 4 vCPUs (AMD EPYC).", "Our DFT code, HSE06 single point (16 atoms, 90 k-points): 58 s on 16 vCPUs (AMD EPYC).", "Our DFT code, r²SCAN single point with band energies (16 atoms, 108 k-points, bands at 4 k-points): 19 s on 4 vCPUs (AMD EPYC).", "Our DFT code, r²SCAN DFPT Γ-point phonons, permittivity and Born charges with their ground state (16 atoms, 96 k-points, further k-points of its own for the field's response): 84 s on 16 vCPUs (AMD EPYC).", "pydefect, finite-size charge corrections, 28 runs: 2 to 3 s each on 4 vCPUs, summing to 68 s.", "Its runs, timed or not, include those on the perfect crystal, and the semilocal search for the defect's structures."]}}